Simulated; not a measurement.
{"material": "amorphous Si₉₂P₈ oxide", "family": "silicate glasses and oxynitrides", "design": {"base": "Si", "second": "P", "second_percent": 8, "third": null, "third_percent": 0, "fourth": null, "fourth_percent": 0, "nitrogen": 0}, "nominal_atomic_percent": {"O": 67.11, "P": 2.63, "Si": 30.26}, "method": "One cell of this glass, which learned potentials quenched from the melt and DFT then relaxed. One cell's values scatter about the glass's. Springs kept the hot anions from pairing. So fast a quench leaves more disorder than a real glass has, and the composition may really crystallise or unmix. VASP then calculated the cells in r²SCAN+rVV10 at one k-point, without spin. A cell counts as relaxed if no force is over 0.15 eV/Å. A learned potential proposes how the ions follow a strain or a field, and directions in which it slides are pinned. That can leave one cell's modulus a fifth too high. The moduli are Voigt's averages, an upper bound. Neighbours are counted within 1.32 times the cation's usual distance to its three nearest anions, and their means are over the cations. The mean bond length averages each kind of bond's median. The formation energy is from the elements' crystals and molecules, whose runs had their own cutoff and k-meshes, with no correction. The electrons' responses are plain r²SCAN's. The spectrum is of independent electrons on a finer mesh, with the empty bands raised by HSE06's shift. Tauc's line is fitted where α is 30,000 to 200,000 per cm, and no gap is given where it ends well below the cells' lowest transitions. The index is at 633 nm, from ε∞ in a finite field, with that spectrum's dispersion.", "check_against_measurements": {"summary": "Against measurements on dense films and bulk glasses of oxides and oxynitrides, this method's mean error, and its root-mean-square error in a change, were: density 1% low and 5% (45 cases); Young's modulus 18% low and 21% (29 cases); index 1% high and 3% (34 cases); dielectric constant κ 3% low and 37% (76 cases); Tauc gap 13% low and 23% (31 cases, and 1 with no value). Over amorphous materials of all sorts, they were 1% high and 2% for 50 bond lengths, and 1% high and 13% for 53 coordination numbers. No formation energy or thermal conductivity was compared.", "properties": {"density": {"bar": "met", "least_change_taken_as_resolved": "12%"}, "Young's modulus": {"bar": "missed, with an error in a change of 21% (23% among films), against a bar of 11% and 64% for predicting no change", "least_change_taken_as_resolved": "26%"}, "refractive index": {"bar": "missed, with an error in a change of 4.1% among films, against a bar of 3.5% and 19% for predicting no change", "least_change_taken_as_resolved": "7%"}, "dielectric constant κ": {"bar": "missed, with an error in a change of 37% (45% among films), against a bar of 15% and 90% for predicting no change", "least_change_taken_as_resolved": "57%"}, "Tauc gap": {"bar": "missed, with an error in a change of 23%, against a bar of 9% and 39% for predicting no change", "least_change_taken_as_resolved": "26%"}, "mean bond length": {"bar": "missed, with an error in a change of 2.7% among films, against a bar of 2% and 22% for predicting no change", "least_change_taken_as_resolved": "4%"}, "mean coordination number": {"bar": "missed, with an error in a change of 13% (15% among films), against a bar of 10% and 69% for predicting no change", "least_change_taken_as_resolved": "17%"}}}, "atoms_in_the_cell": {"O": 67, "P": 2, "Si": 31}, "density_g_per_cm3": 2.243, "youngs_modulus_gpa": 54.558, "mean_coordination": 3.97, "mean_bond_length_angstrom": 1.62, "formation_energy_ev_per_atom": -2.876, "bulk_modulus_gpa": 37.404, "shear_modulus_gpa": 21.703, "failures": [], "structure_from_the_learned_potential": {"cubic_cell_side_angstrom": 11.423, "positions_angstrom": {"O": [[9.482, 2.01, 7.223], [10.694, 7.134, 6.255], [3.232, 7.063, 9.001], [3.646, 11.333, 10.119], [2.814, 2.014, 7.904], [3.466, 5.863, 4.473], [5.867, 11.373, 1.283], [4.549, 2.874, 0.729], [11.06, 8.376, 10.976], [8.378, 4.92, 0.94], [10.243, 9.883, 8.901], [6.261, 5.601, 5.504], [10.537, 8.798, 4.216], [0.137, 0.348, 7.192], [3.183, 4.956, 11.181], [1.067, 9.701, 2.788], [10.669, 10.857, 11.257], [5.311, 7.615, 4.485], [6.283, 11.147, 10.131], [7.179, 2.208, 8.491], [1.532, 8.036, 4.625], [5.779, 7.359, 9.535], [5.762, 5.21, 0.377], [8.339, 0.263, 0.484], [4.311, 6.99, 2.217], [11.355, 7.042, 8.759], [9.262, 9.327, 6.506], [8.382, 7.252, 5.148], [5.235, 11.033, 3.848], [1.055, 2.756, 9.797], [10.294, 4.02, 10.565], [4.747, 2.037, 3.296], [7.92, 8.778, 8.82], [3.819, 9.756, 2.15], [2.597, 10.936, 7.039], [0.787, 6.073, 11.039], [6.348, 7.964, 6.849], [9.506, 6.375, 10.497], [3.899, 1.208, 5.583], [7.747, 6.312, 7.728], [0.788, 9.062, 7.295], [0.513, 3.013, 7.265], [6.797, 2.083, 11.091], [1.498, 2.941, 4.015], [0.04, 1.071, 2.792], [1.325, 10.044, 9.834], [8.177, 11.228, 7.853], [3.532, 8.825, 10.822], [10.911, 1.834, 5.106], [6.84, 6.425, 2.495], [2.483, 4.55, 8.338], [6.227, 8.958, 2.406], [4.917, 0.488, 7.905], [4.231, 6.098, 6.863], [9.342, 1.226, 9.7], [4.738, 9.451, 8.673], [1.696, 6.566, 6.933], [3.907, 4.385, 2.573], [6.469, 3.773, 2.402], [5.215, 3.686, 9.757], [0.783, 10.44, 5.102], [10.692, 1.868, 0.354], [7.79, 4.295, 9.922], [1.962, 5.916, 2.001], [1.002, 3.78, 0.765], [2.731, 0.314, 3.328], [2.083, 10.839, 0.73]], "P": [[0.677, 9.14, 4.197], [0.432, 1.958, 3.873]], "Si": [[11.032, 6.91, 10.324], [5.694, 7.508, 2.9], [6.89, 5.102, 1.559], [4.618, 4.203, 11.197], [1.765, 5.198, 0.552], [2.649, 10.231, 10.761], [4.13, 0.786, 4.056], [7.236, 6.713, 6.186], [1.728, 3.115, 8.354], [2.921, 6.018, 7.796], [11.184, 9.78, 10.213], [9.698, 8.134, 5.5], [0.07, 3.072, 11.069], [8.97, 4.89, 10.846], [4.952, 10.968, 9.213], [4.94, 3.218, 2.274], [8.516, 1.311, 8.316], [1.079, 10.526, 6.721], [4.758, 6.309, 5.348], [3.55, 0.83, 7.108], [6.901, 7.608, 8.368], [5.336, 10.3, 2.398], [0.444, 7.472, 7.298], [2.402, 10.532, 2.276], [11.0, 1.811, 6.754], [8.897, 9.791, 8.019], [6.736, 3.075, 9.79], [4.312, 8.132, 9.543], [3.343, 5.85, 2.851], [6.788, 0.503, 0.06], [9.728, 0.717, 11.195]]}}, "structure_relaxed_by_dft": {"cubic_cell_side_angstrom": 11.406, "positions_angstrom": {"O": [[9.471, 2.0, 7.199], [10.68, 7.117, 6.231], [3.223, 7.049, 8.997], [3.656, 11.322, 10.105], [2.815, 1.996, 7.911], [3.453, 5.859, 4.472], [5.844, 11.364, 1.281], [4.52, 2.879, 0.716], [11.047, 8.376, 10.951], [8.369, 4.903, 0.939], [10.232, 9.878, 8.88], [6.248, 5.581, 5.489], [10.521, 8.789, 4.203], [0.145, 0.339, 7.191], [3.174, 4.973, 11.163], [1.053, 9.69, 2.78], [10.656, 10.859, 11.234], [5.301, 7.609, 4.488], [6.29, 11.114, 10.117], [7.159, 2.212, 8.46], [1.532, 8.014, 4.594], [5.772, 7.334, 9.535], [5.756, 5.204, 0.37], [8.32, 0.28, 0.499], [4.299, 6.995, 2.215], [11.323, 7.021, 8.738], [9.253, 9.306, 6.496], [8.361, 7.234, 5.135], [5.232, 11.022, 3.851], [1.055, 2.739, 9.795], [10.287, 4.028, 10.543], [4.717, 2.036, 3.28], [7.911, 8.758, 8.813], [3.807, 9.741, 2.152], [2.608, 10.908, 7.028], [0.777, 6.073, 11.016], [6.333, 7.937, 6.845], [9.476, 6.378, 10.479], [3.89, 1.22, 5.582], [7.745, 6.287, 7.722], [0.796, 9.033, 7.287], [0.519, 3.005, 7.259], [6.764, 2.085, 11.058], [1.552, 2.909, 4.03], [0.065, 1.096, 2.765], [1.331, 10.041, 9.808], [8.155, 11.209, 7.838], [3.528, 8.816, 10.818], [10.942, 1.811, 5.092], [6.825, 6.41, 2.496], [2.48, 4.533, 8.345], [6.221, 8.949, 2.405], [4.929, 0.477, 7.89], [4.229, 6.08, 6.864], [9.317, 1.233, 9.686], [4.735, 9.425, 8.662], [1.697, 6.538, 6.922], [3.894, 4.395, 2.563], [6.45, 3.757, 2.392], [5.196, 3.703, 9.722], [0.789, 10.409, 5.099], [10.66, 1.884, 0.367], [7.776, 4.29, 9.9], [1.949, 5.936, 1.996], [1.004, 3.786, 0.772], [2.717, 0.302, 3.345], [2.079, 10.838, 0.728]], "P": [[0.675, 9.122, 4.186], [0.475, 1.946, 3.865]], "Si": [[11.004, 6.908, 10.305], [5.685, 7.5, 2.901], [6.881, 5.088, 1.557], [4.602, 4.21, 11.167], [1.756, 5.209, 0.551], [2.649, 10.225, 10.745], [4.119, 0.789, 4.058], [7.228, 6.685, 6.18], [1.728, 3.098, 8.354], [2.919, 5.996, 7.795], [11.172, 9.781, 10.191], [9.679, 8.117, 5.482], [0.072, 3.074, 11.063], [8.955, 4.885, 10.824], [4.96, 10.944, 9.199], [4.914, 3.217, 2.263], [8.497, 1.313, 8.294], [1.087, 10.499, 6.72], [4.747, 6.296, 5.346], [3.557, 0.823, 7.104], [6.895, 7.583, 8.366], [5.325, 10.29, 2.398], [0.444, 7.445, 7.282], [2.388, 10.521, 2.274], [10.992, 1.801, 6.739], [8.881, 9.776, 8.007], [6.713, 3.079, 9.757], [4.306, 8.113, 9.541], [3.326, 5.857, 2.851], [6.772, 0.507, 0.06], [9.707, 0.729, 11.183]]}}, "run_times": ["melt and quench on the learned potential PET-MAD-S 1.6 (with VASP's single points, to correct its pressure), 6 runs (100 to 101 atoms): 3,804 to 4,743 s each on 4 vCPUs (AMD EPYC, Intel Xeon).", "r²SCAN+rVV10 relaxation in VASP, 6 runs (100 to 101 atoms): 264 to 509 s each on 16 vCPUs (AMD EPYC, Intel Xeon).", "r²SCAN response to a field in VASP, 4 runs (100 to 101 atoms): 1,006 to 1,829 s each on 16 vCPUs (AMD EPYC, Intel Xeon).", "r²SCAN response to a field in VASP (again, by damped steps, as the Born charges had missed their sum rule), 3 runs (100 to 101 atoms): 1,670 to 2,924 s each on 16 vCPUs (AMD EPYC).", "r²SCAN+rVV10 force constants in VASP, 4 runs (100 to 101 atoms): 435 to 717 s each on 16 vCPUs (AMD EPYC, Intel Xeon).", "r²SCAN+rVV10 elastic constants in VASP, 6 runs (100 to 101 atoms): 817 to 1,440 s each on 16 vCPUs (AMD EPYC).", "HSE06 levels in VASP, 4 runs (100 to 101 atoms): 117 to 159 s each on 16 vCPUs (AMD EPYC).", "r²SCAN optical spectrum in VASP, 4 runs (100 to 101 atoms): 419 to 1,061 s each on 16 vCPUs (AMD EPYC, Intel Xeon)."]}